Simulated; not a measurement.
{"formula": "KYGeS3", "space_group": "P2_1/m", "property": "spin–orbit splittings at the band edges", "method": {"name": "r²SCAN with spin–orbit coupling", "program": "dft", "known_error": "In our tests on 11 semiconductors with no atom heavier than tellurium, r²SCAN's split-off energies were typically 5% under the measured ones (in Carrier and Wei, arXiv:cond-mat/0403409), while its gaps are usually too narrow, and its spin splittings have had only one test against measurement (Sakano et al., arXiv:1205.3005)."}, "notes": ["The bands, and so the gap, were made self-consistent with spin–orbit coupling, with no atom moved.", "The crystal has an inversion, which with time reversal keeps every level twofold, so no band's spins are split.", "Coordinates of k are in the reciprocal axes of the conventional cell.", "The remaining notes are on the crystal's structure and ground state.", "The gap in r²SCAN+rVV10 is typically 20 to 30% too narrow, by our tests."], "structure": {"cell": {"a": 8.109, "b": 3.867, "c": 10.561, "beta": 107.65}, "sites": [["K", "2e", 0.2385, 0.25, 0.2801], ["Y", "2e", 0.6418, 0.25, 0.154], ["Ge", "2e", 0.1331, 0.25, 0.5598], ["S", "2e", 0.1037, 0.25, 0.771], ["S", "2e", 0.6024, 0.25, 0.8913], ["S", "2e", 0.6655, 0.25, 0.4205]], "relaxed_in": "r²SCAN+rVV10", "starting_structure": "a calculated one from the Open Quantum Materials Database"}, "values": {"r²SCAN_gap_without_the_coupling_eV": 1.37, "r²SCAN_gap_with_the_coupling_eV": 1.37, "valence_top_at": "near k = (0.49, 0.11, −0.49)", "conduction_bottom_at": "Γ", "valence_spin_splitting_meV": 0, "valence_spin_splitting_coefficient_α_eV_Å": 0, "conduction_spin_splitting_meV": 0, "conduction_spin_splitting_coefficient_α_eV_Å": 0}, "ground_state": {"method": "r²SCAN+rVV10", "program": "dft", "energy_above_hull_meV_per_atom": 62, "magnetic_order": "none"}, "notes_on_the_results": {"notes": ["Without the coupling, neither edge is a threefold level that lies clear of the other bands, so no split-off energy is given."]}, "run_times": {"this_property": ["r²SCAN single point, 2 runs (12 atoms): 9 s (30 k-points) and 9 s (120 k-points) on 4 vCPUs.", "r²SCAN single point with band energies (12 atoms, 30 k-points, bands at 69 k-points): 4 s on 16 vCPUs (AMD EPYC).", "r²SCAN single point with band energies, 2 runs (12 atoms, 30 k-points): 6 s (bands at 15 k-points) and 8 s (bands at 34 k-points) on 4 vCPUs (AMD EPYC).", "r²SCAN+SOC single point with band energies (12 atoms, 30 k-points, with a search for the band edges over many further k-points): 9 s on 16 vCPUs (AMD EPYC).", "Together these used 5.6 vCPU-minutes."]}}